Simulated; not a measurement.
{"material": "I4/mcm Cr₅B₃(112) on Im-3m Fe(110)", "family": "joints between two conductors", "design": {"substrate": "Fe", "film": "Cr5B3", "fit": 1}, "method": "One abrupt interface between two stoichiometric slabs in vacuum, at 0 K, with the film strained to the substrate. Indices are on the axes of each space group's standard setting. Each crystal was relaxed beforehand in r²SCAN+rVV10 in VASP. The learned potential PET-MAD ranked its faces and endings, and with D3 chose the arrangement, and but for magnetic metals and some other magnets set the film's thinning and inner displacements and each slab's far face, which DFT holds as they are. r²SCAN+rVV10 in our DFT code (PAW, 480 eV, dipole correction) relaxed up to 6 Å on each side of the interface, and the same atoms of each slab alone, for up to three pairs of endings. The values are those of the pair with the highest work of separation less the cost of its two cuts, which is the potential's less what the bare slabs gain in DFT.", "check_against_measurements": {"summary": "The works were compared with published values for 30 pairs. The 6 pairs of solid elements, whose values rest on estimated surface energies, were 0.27 J/m² off (root mean square), but the 24 of a metal on a carbide, nitride or boride, mostly measured as liquid drops and then raised by 28% (the median by which the solid metals' calculated surface energies exceed their liquids' measured surface tensions), were 1.3 J/m² too high on average, and their differences hardly beat predicting none (1.15 against 1.26 J/m²). The work functions of 41 faces, nearly all of elements, were 0.31 eV off, and 0.11 eV too low on average. Works between other compounds, and the distance, are unchecked. About a fifth of the library was added after this comparison: most of its magnets, ordered alloys and semimetals, every crystal of over 24 atoms, and those with Pr, Nd or a noble gas.", "properties": {"work of separation": {"bar": "missed, with an error in a change of 1.18 J/m², against a bar of 0.45 and 1.44 for predicting no change", "least_change_taken_as_resolved": "1.45 J/m²"}, "contact potential": {"bar": "missed, with an error in a change of 0.41 eV, against a bar of 0.30 and 0.82 for predicting no change", "least_change_taken_as_resolved": "0.45 eV"}}}, "warnings": ["Nothing tests how far the two crystals would react in time, or whether this interface could be grown. Other faces, endings or oxygen contents can give very different values."], "substrate": {"formula": "Fe", "space_group": "Im-3m", "lattice_lengths_A": [2.855, 2.855, 2.855], "face": "(110)", "cells_in_the_ending": 1, "outer_planes_before_relaxing": "Fe, Fe at 2.0 Å", "bare_work_function_eV": 5.02}, "film": {"formula": "Cr5B3", "space_group": "I4/mcm", "lattice_lengths_A": [5.404, 5.404, 9.836], "face": "(112)", "cells_in_the_ending": 1, "outer_planes_before_relaxing": "CrB₄, Cr at 0.3 Å, Cr₂B at 1.0 Å, Cr at 1.3 Å", "on_the_relaxed_bare_face": "each element's outermost atom lies at a depth of 0.0 Å for B and 0.2 Å for Cr", "note": "The lattice lengths are the unstrained crystal's, and the bare levels the strained film's.", "bare_work_function_eV": 5.2}, "fit": "1 cell of Cr₅B₃(112) on 8 of Fe(110), with [11-1] along [3-31], in 46.1 Å² and 112 atoms; the film is strained by +1.1% and −4.2% in the plane and +1.0% along its normal", "values": {"work_of_separation_J_per_m2": 5.52, "shortest_distance_across_A": 1.95, "contact_potential_eV": 0.18}, "standard_errors": {"work_of_separation_J_per_m2": 0.04, "contact_potential_eV": 0.08}, "definitions": {"work_of_separation_J_per_m2": "The energy to part the interface into two relaxed slabs, with the film still strained.", "shortest_distance_across_A": "The shortest distance between an atom of the substrate and one of the film.", "contact_potential_eV": "The film's work function less the substrate's, on the bare faces that join.", "standard_errors": "Rough allowances for tied endings, a field in a slab, charge in r²SCAN's bands or a semimetal's gap on the k-mesh. They aren't statistical, and leave out the method's own error."}, "search": ["the learned potential PET-MAD, with D3's dispersion, relaxed 30 placings of 3 pairs of endings, and has a work of separation of 6.26 J/m² for this one", "Cr₅B₃ ends, before relaxing and in one cell of its face, in CrB₄, Cr at 0.3 Å, Cr₂B at 1.0 Å, Cr at 1.3 Å", "the potential has no spin, and was given Cr in place of Fe", "in the search, ferromagnetic Fe kept its bulk's structure throughout"], "other_endings": ["in the same DFT with Cr₅B₃ ending in Cr₂B, Cr at 0.4 Å, Cr₂ at 0.8 Å, Cr₃ at 1.3 Å, which ranks 0.10 J/m² behind: contact potential +0.03 eV and work of separation 5.43 J/m², with a bare work function of 5.05 eV for Cr₅B₃ and B–Fe nearest across (its joined cell's furthest atom, of Fe, moved 0.48 Å)", "in the same DFT with Cr₅B₃ ending in Cr₂, Cr₃ at 0.6 Å, B at 0.8 Å, CrB₄ at 1.5 Å, which ranks 0.59 J/m² behind: contact potential −1.06 eV and work of separation 5.04 J/m², with a bare work function of 3.96 eV for Cr₅B₃ and Cr–Fe nearest across (its joined cell's furthest atom, of Cr, moved 0.32 Å)", "another pair of endings ties with the first, in this ranking or in the potential's alone, so its values could have come first"], "bonding": "shortest distance across 1.95 Å (B–Fe, the film's atom first); contacts within 1.17 times their covalent radii and 0.7 Å of both atoms' shortest: B–Fe 28.2 per nm² at 1.95–2.50 Å, Cr–Fe 23.9 per nm² at 2.28–2.98 Å", "structure": {"cell_A": [[-4.121, 4.662, 0.0], [-5.769, -4.662, 0.0], [0.0, 0.0, 38.4]], "symbols": "Fe Fe Fe Fe Fe Fe Fe Fe Fe Fe Fe Fe Fe Fe Fe Fe Fe Fe Fe Fe Fe Fe Fe Fe Fe Fe Fe Fe Fe Fe Fe Fe Fe Fe Fe Fe Fe Fe Fe Fe Fe Fe Fe Fe Fe Fe Fe Fe B Cr Cr Cr Cr Cr Cr Cr Cr B Cr B B B B Cr B Cr Cr Cr Cr Cr Cr Cr Cr B Cr B B B B Cr B Cr Cr Cr Cr Cr Cr Cr Cr B Cr B B B B Cr B Cr Cr Cr Cr Cr Cr Cr Cr B Cr B B B B Cr", "substrate_atoms": 48, "positions_from_the_learned_potential_A": [[-5.77, -1.17, 7.63], [-6.59, -2.33, 9.65], [-5.77, -1.17, 11.67], [-6.59, -2.33, 13.68], [-5.77, -1.17, 15.7], [-6.59, -2.33, 17.72], [-6.59, 1.17, 7.63], [-7.42, -0.0, 9.65], [-6.59, 1.17, 11.67], [-7.42, -0.0, 13.68], [-6.59, 1.17, 15.7], [-7.42, -0.0, 17.72], [-3.3, -1.17, 7.63], [-4.12, -2.33, 9.65], [-3.3, -1.17, 11.67], [-4.12, -2.33, 13.68], [-3.3, -1.17, 15.7], [-4.12, -2.33, 17.72], [-4.12, 1.17, 7.63], [-4.94, 0.0, 9.65], [-4.12, 1.17, 11.67], [-4.94, 0.0, 13.68], [-4.12, 1.17, 15.7], [-4.94, 0.0, 17.72], [-4.94, 3.5, 7.63], [-5.77, 2.33, 9.65], [-4.94, 3.5, 11.67], [-5.77, 2.33, 13.68], [-4.94, 3.5, 15.7], [-5.77, 2.33, 17.72], [-1.65, 1.17, 7.63], [-2.47, 0.0, 9.65], [-1.65, 1.17, 11.67], [-2.47, 0.0, 13.68], [-1.65, 1.17, 15.7], [-2.47, 0.0, 17.72], [-8.24, -1.17, 7.63], [-3.3, 2.33, 9.65], [-8.24, -1.17, 11.67], [-3.3, 2.33, 13.68], [-8.24, -1.17, 15.7], [-3.3, 2.33, 17.72], [-4.94, -3.5, 7.63], [0.0, 0.0, 9.65], [-4.94, -3.5, 11.67], [0.0, 0.0, 13.68], [-4.94, -3.5, 15.7], [0.0, 0.0, 17.72], [-8.35, 0.45, 30.77], [-6.29, -0.18, 30.39], [-8.04, -1.62, 30.41], [-5.62, -2.61, 30.25], [-4.31, 4.29, 29.91], [-7.2, 1.94, 29.9], [-4.8, 2.06, 29.48], [-4.23, -0.51, 29.25], [-2.22, 1.12, 29.26], [-2.13, -0.98, 29.26], [-8.2, 0.31, 28.57], [-3.08, 2.91, 28.39], [-5.97, 0.58, 28.39], [-6.03, -3.48, 28.41], [-4.67, -2.36, 28.41], [-6.63, -1.47, 28.2], [-2.82, -0.18, 27.72], [-4.86, 3.99, 27.55], [-6.81, 2.42, 27.54], [-4.24, 1.43, 27.3], [-4.66, -0.88, 26.9], [-1.78, 1.44, 26.89], [-5.12, -3.18, 26.49], [-8.62, -1.1, 26.27], [-6.64, 0.49, 26.27], [-6.52, -1.59, 26.08], [-2.71, -0.3, 25.54], [-3.37, -2.35, 25.38], [-0.49, -0.01, 25.39], [-4.67, 0.59, 25.38], [-3.31, 1.71, 25.38], [-5.28, 2.6, 25.22], [-7.24, -0.76, 24.67], [-5.14, -1.25, 24.49], [-7.12, -2.84, 24.48], [-8.65, 0.82, 24.26], [-3.32, 3.19, 23.88], [-6.21, 0.85, 23.87], [-3.76, 0.88, 23.47], [-3.17, -1.71, 23.25], [-1.15, -0.09, 23.25], [-5.17, 2.47, 23.09], [-7.11, -0.89, 22.48], [-2.0, 1.73, 22.33], [-4.91, -0.63, 22.31], [-9.07, 0.02, 22.34], [-7.73, 1.12, 22.34], [-5.57, -2.65, 22.12], [-1.78, -1.36, 21.72], [-3.78, 2.82, 21.54], [-5.77, 1.21, 21.48], [-3.15, 0.21, 21.33], [-3.64, -2.1, 20.78], [-0.67, 0.3, 20.82], [-8.14, 0.31, 20.39], [-7.54, -2.22, 20.18], [-5.6, -0.77, 20.06], [-5.45, -2.85, 19.67], [-5.76, 3.22, 19.69], [-6.44, 1.15, 19.35], [-3.59, 3.48, 19.51], [-3.59, -0.62, 19.32], [-2.23, 0.6, 19.5], [-4.19, 1.39, 19.53]], "relaxed_positions_A": [[-5.77, -1.17, 7.63], [-6.59, -2.33, 9.65], [-5.77, -1.17, 11.67], [-6.59, -2.35, 13.7], [-5.78, -1.23, 15.75], [-6.57, -2.39, 17.89], [-6.59, 1.17, 7.63], [-7.42, 0.0, 9.65], [-6.59, 1.17, 11.67], [-7.42, -0.03, 13.68], [-6.62, 1.07, 15.69], [-7.46, -0.14, 17.96], [-3.3, -1.17, 7.63], [-4.12, -2.33, 9.65], [-3.3, -1.17, 11.67], [-4.13, -2.38, 13.69], [-3.33, -1.27, 15.67], [-4.04, -2.39, 18.16], [-4.12, 1.17, 7.63], [-4.94, 0.0, 9.65], [-4.12, 1.17, 11.67], [-4.95, -0.04, 13.69], [-4.12, 1.12, 15.65], [-5.02, -0.05, 17.69], [-4.94, 3.5, 7.63], [-5.77, 2.33, 9.65], [-4.94, 3.5, 11.67], [-5.77, 2.31, 13.68], [-4.92, 3.49, 15.66], [-5.76, 2.24, 17.51], [-1.65, 1.17, 7.63], [-2.47, 0.0, 9.65], [-1.65, 1.17, 11.67], [-2.47, -0.02, 13.68], [-1.63, 1.15, 15.69], [-2.55, -0.09, 17.5], [-8.24, -1.17, 7.63], [-3.3, 2.33, 9.65], [-8.24, -1.17, 11.67], [-3.29, 2.32, 13.68], [-8.22, -1.17, 15.73], [-3.24, 2.36, 17.65], [-4.94, -3.5, 7.63], [0.0, 0.0, 9.65], [-4.94, -3.5, 11.67], [0.01, -0.0, 13.7], [-4.94, -3.52, 15.84], [-0.06, -0.0, 17.88], [-8.33, 0.5, 30.78], [-6.28, -0.13, 30.4], [-8.02, -1.57, 30.42], [-5.61, -2.55, 30.26], [-4.29, 4.34, 29.92], [-7.19, 1.99, 29.91], [-4.79, 2.11, 29.49], [-4.22, -0.46, 29.26], [-2.2, 1.17, 29.27], [-2.11, -0.92, 29.27], [-8.18, 0.36, 28.58], [-3.06, 2.96, 28.4], [-5.96, 0.63, 28.4], [-6.01, -3.43, 28.42], [-4.65, -2.3, 28.42], [-6.62, -1.42, 28.21], [-2.8, -0.13, 27.73], [-4.84, 4.04, 27.56], [-6.79, 2.47, 27.55], [-4.22, 1.49, 27.31], [-4.65, -0.83, 26.91], [-1.77, 1.49, 26.9], [-5.1, -3.13, 26.5], [-8.6, -1.05, 26.28], [-6.63, 0.54, 26.28], [-6.5, -1.54, 26.09], [-2.69, -0.25, 25.55], [-3.36, -2.3, 25.39], [-0.48, 0.04, 25.4], [-4.66, 0.64, 25.39], [-3.3, 1.76, 25.39], [-5.26, 2.65, 25.23], [-7.23, -0.71, 24.68], [-5.13, -1.2, 24.5], [-7.11, -2.79, 24.49], [-8.63, 0.87, 24.27], [-3.3, 3.24, 23.87], [-6.19, 0.9, 23.87], [-3.75, 0.93, 23.47], [-3.15, -1.64, 23.23], [-1.14, -0.04, 23.23], [-5.16, 2.53, 23.08], [-7.12, -0.83, 22.49], [-2.01, 1.78, 22.34], [-4.9, -0.56, 22.31], [-9.08, 0.07, 22.33], [-7.73, 1.18, 22.33], [-5.56, -2.59, 22.18], [-1.77, -1.29, 21.68], [-3.78, 2.87, 21.53], [-5.77, 1.27, 21.48], [-3.15, 0.29, 21.23], [-3.62, -2.02, 20.75], [-0.69, 0.33, 20.75], [-8.14, 0.36, 20.41], [-7.52, -2.19, 20.23], [-5.58, -0.7, 20.13], [-5.44, -2.76, 19.84], [-5.78, 3.28, 19.62], [-6.43, 1.21, 19.33], [-3.55, 3.5, 19.49], [-3.59, -0.52, 19.24], [-2.18, 0.71, 19.24], [-4.24, 1.44, 19.49]], "largest_force_eV_per_A": 0.058}, "run_times": ["structure search with the learned potential PET-MAD and D3 (112 atoms): 210 s on 16 vCPUs (AMD EPYC).", "r²SCAN+rVV10 relaxation of a slab in our DFT code, 7 runs (48 to 112 atoms): 61 to 3,488 s each on 16 vCPUs (AMD EPYC, Intel Xeon).", "r²SCAN+rVV10 single point of a slab in our DFT code, 3 runs (112 atoms): 732 to 1,757 s each on 60 vCPUs (Intel Xeon).", "r²SCAN+rVV10 single point of a slab in our DFT code, 4 runs (48 to 64 atoms): 43 to 70 s each on 16 vCPUs (AMD EPYC).", "r²SCAN+rVV10 single point of a slab in our DFT code, with no result as it stopped with an error, 3 runs: 11,450 to 19,363 s each on 16 vCPUs (AMD EPYC).", "r²SCAN+rVV10 single point of a slab in our DFT code, with no result as it passed its time limit, 2 runs: 24,004 s each on 16 vCPUs (AMD EPYC)."]}